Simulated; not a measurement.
{"formula": "Sr3Ga2N4", "space_group": "Pnna", "property": "Seebeck coefficient against doping and temperature", "of": {"carriers": "holes"}, "method": {"name": "Boltzmann equation at a constant relaxation time, on HSE06's bands with spin–orbit coupling, as our own script fitted them to its levels and r²SCAN's", "program": "The DFT code and BoltzTraP2 26.3.1", "known_error": "In our only tests with gaps over 1 eV in r²SCAN, on three oxides and TiCoSb, whose gaps reach 2.2 eV, it fell short of all 14 measured coefficients, typically by a third. Our checks add no k-points between the lines that a note describes, so a value can occasionally be off by several times what they show, above all where many bands cross near an edge, as in a supercell."}, "notes": ["Each mass is that of one parabolic band with as many holes and the same conductivity or Seebeck coefficient.", "The values without an axis are for grains of all orientations side by side.", "While one sign of carrier conducts, the coefficient depends on how the relaxation time changes with energy, and not on its length. The second set of values has scattering in proportion to the density of states, which in doped crystals missed measurements by more, nearly always falling short, and sometimes had the wrong sign.", "Doping only moves the Fermi level in the static crystal's bands, which is crude at 10²¹ per cm³. Phonon drag and polarons are left out, and whether the crystal can be so doped or so heated isn't calculated.", "The remaining notes are on the crystal's structure and ground state.", "The gap in r²SCAN is typically 20 to 30% too narrow, by our tests."], "caution": "Some of these results are doubtful; see the notes after them.", "structure": {"cell": {"a": 5.943, "b": 10.257, "c": 9.535}, "sites": [["Sr", "4c", 0.25, 0, 0.0959], ["Sr", "8e", 0.1093, 0.1545, 0.4126], ["Ga", "4c", 0.25, 0, 0.7704], ["Ga", "4d", 0.6612, 0.25, 0.25], ["N", "8e", 0.0079, 0.0955, 0.6684], ["N", "8e", 0.1254, 0.6469, 0.6245]], "relaxed_in": "r²SCAN", "starting_structure": "a measured one from the Crystallography Open Database"}, "values": {"net_doping_per_cm3": [1e+18, 1e+19, 1e+20, 1e+21], "seebeck_coefficient_microvolt_per_K": {"300 K": [751, 552, 354, 160], "600 K": [809, 610, 412, 214], "900 K": [840, 642, 443, 245]}, "seebeck_coefficient_with_scattering_by_density_of_states_microvolt_per_K": {"300 K": [708, 510, 314, 133], "600 K": [792, 594, 396, 202], "900 K": [833, 635, 437, 240]}, "seebeck_coefficient_by_axis_microvolt_per_K": {"a": {"300 K": [755, 557, 360, 170], "600 K": [820, 621, 423, 226], "900 K": [849, 651, 452, 253]}, "b": {"300 K": [null, null, null, null], "600 K": [null, null, null, 200], "900 K": [null, null, 436, 238]}, "c": {"300 K": [759, 560, 362, 166], "600 K": [813, 615, 416, 218], "900 K": [841, 642, 444, 245]}}, "conductivity_over_relaxation_time_1e18_per_ohm_m_s": {"300 K": [0.0069, 0.069, 0.68, 6.1], "600 K": [0.0047, 0.047, 0.46, 4.3], "900 K": [0.0036, 0.036, 0.36, 3.4]}, "conductivity_over_relaxation_time_by_axis_1e18_per_ohm_m_s": {"a": {"300 K": [0.005, 0.05, 0.49, 4.4], "600 K": [0.0036, 0.036, 0.36, 3.4], "900 K": [0.0029, 0.029, 0.29, 2.8]}, "b": {"300 K": [null, null, null, null], "600 K": [null, null, null, 4.5], "900 K": [null, null, 0.36, 3.4]}, "c": {"300 K": [0.0075, 0.075, 0.75, 6.8], "600 K": [0.0053, 0.053, 0.53, 5.0], "900 K": [0.0042, 0.042, 0.41, 3.9]}}, "fermi_level_below_the_valence_band_top_eV": {"300 K": [-0.17, -0.11, -0.05, 0.02], "600 K": [-0.39, -0.27, -0.15, -0.03], "900 K": [-0.63, -0.45, -0.27, -0.09]}, "conductivity_mass_in_electron_masses": {"300 K": [4.1, 4.1, 4.1, 4.7], "600 K": [6.0, 6.0, 6.1, 6.6], "900 K": [7.8, 7.8, 7.9, 8.3]}, "seebeck_mass_in_electron_masses": {"300 K": [7.3, 7.3, 7.3, 6.7], "600 K": [5.7, 5.7, 5.7, 5.4], "900 K": [4.9, 4.9, 4.9, 4.7]}, "highest_power_factor_over_relaxation_time_1e10_W_per_m_K2_s": {"300 K": 16, "600 K": 20, "900 K": 20}, "doping_at_that_power_factor_per_cm3": {"300 K": 7e+20, "600 K": 1e+21, "900 K": 1e+21}, "seebeck_coefficient_at_that_power_factor_microvolt_per_K": {"300 K": 186, "600 K": 214, "900 K": 245}, "gap_of_these_bands_eV": 2.76}, "ground_state": {"method": "r²SCAN", "program": "dft", "energy_above_hull_meV_per_atom": 0, "magnetic_order": "none"}, "notes_on_the_results": {"notes": ["The bands are r²SCAN's, corrected by a fit to HSE06's own levels at 36 k-points. Near the edges the fit misses a point that is left out of it by about 4 meV, on average.", "The bands have a gap of 2.76 eV, against a gap of 2.15 eV in r²SCAN with spin–orbit coupling.", "Within 0.3 eV of their top, the valence bands have maxima at Γ (one valley), at the zone-boundary point k = (0, 0.5, 0) (one valley, shared by 2 bands), at a point near k = (0.2, 0.31, 0.5) (4 valleys, 0.01 eV lower), at the zone-boundary point k = (0.5, 0, 0.5) (one valley, 0.06 eV lower) and further off at other points. Here k is in the reciprocal axes of the conventional cell. Valleys with a barrier of under 15 meV between them count as one. Where two bands cross, the interpolation can make the crossing look like a valley.", "The sums count the calculated bands' states within 1.2 eV of the band edges, with BoltzTraP2's limit on the Fermi function's argument (fd._FD_XMAX) set to 60. For the second set, our script finds the mean squared velocity at each energy in bins of 0.005 meV, on up to eight randomly shifted k-meshes.", "BoltzTraP2 interpolated the bands from 274 k-points that symmetry leaves distinct, and misses further points near the edges by about 3 meV. The crystal's lattice planes lie up to 10.3 Å apart, so each k-point near a band edge was put on a line of 12 across the zone, at right angles to those planes. As a check, the sums were repeated with lines of half as many, and with a Fourier series that is smoother from one line to the next, each time with other random shifts. That changes the given tables of Seebeck coefficients and conductivities by 5% or less, with a coefficient's size taken as at least 86 μV/K and at most 500. Any that it changes by over 5%, or doesn't give, is null, as is an axis's coefficient wherever its conductivity is. So is any mass or power factor that rests on one, or itself changes by over 10%, or whose best doping isn't settled.", "The highest power factor is sought among the dopings of 10¹⁷ to 10²¹ per cm³ that give the coefficient the carriers' own sign, and leave the Fermi level within 0.5 eV of the gap. At 600 and 900 K it is still rising at one of those limits.", "The remaining notes are on the crystal's structure and ground state.", "Learned potentials relaxed some other structures of this formula and put them higher, and DFT didn't calculate them, so one may still be lower."]}, "run_times": {"this_property": ["r²SCAN+SOC single point with band energies, 6 runs (36 atoms, 16 k-points): from 44 s (bands at 29 k-points) to 2.0 min (bands at 20 k-points) on 16 vCPUs, summing to 7.7 min.", "Gaussian-process model of a hybrid's correction to the bands, 3 runs: 1 to 2 s each on 4 vCPUs (AMD EPYC), summing to 5 s.", "HSE06+SOC single point with band energies, 5 runs (36 atoms, 12 k-points, bands at 6 k-points, light settings): 7.5 to 16 min each on 8 vCPUs (Intel Xeon), summing to 63 min.", "r²SCAN+SOC single point with band energies, 4 runs (36 atoms, 16 k-points, bands at 44 k-points): 3.0 to 7.5 min each on 16 vCPUs (Intel Xeon), summing to 17 min.", "BoltzTraP2, band interpolation and Boltzmann transport, 3 runs (36 atoms, 24 bands): from 12 s to 14 s (both of those: 274 irreducible k-points) on 4 vCPUs (AMD EPYC), summing to 39 s.", "BoltzTraP2, band interpolation and search for valleys (36 atoms, 24 bands, 104 irreducible k-points): 3 s on 4 vCPUs (AMD EPYC).", "Together these used 15 vCPU-hours."]}}